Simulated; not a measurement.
{"formula": "ZnCrSi4O10", "space_group": "P4/ncc", "property": "band gap", "method": {"name": "HSE06, without phonons or spin–orbit coupling", "program": "dft", "known_error": "In our tests on 44 magnetic insulators of 3d metals, HSE06 missed the measured gap, mostly an edge of absorption, by 0.7 eV on average, and was usually too wide."}, "notes": ["Excitations within a partly filled d shell can absorb light far below this gap.", "The remaining notes are on the crystal's structure and ground state.", "r²SCAN+U can choose the wrong magnetic order, or give one to a crystal that really has none."], "caution": "The crystal's structure or ground state is in some doubt; see the notes after the results.", "values": {"band_gap_eV": 4.43, "gap_type": "indirect, but nearly direct", "valence_top_at": "M", "conduction_bottom_at": "Γ", "least_direct_gap_eV": 4.44, "least_direct_gap_at": "Γ", "sizes_of_the_largest_moments_within_atomic_spheres_μB": {"Cr": 3.12}}, "structure": {"origin_choice": 2, "cell": {"a": 7.224, "c": 14.762}, "sites": [["Zn", "4b", 0.75, 0.25, 0], ["Cr", "4c", 0.25, 0.25, 0.0676], ["Si", "16g", 0.0131, 0.5932, 0.1448], ["O", "8f", 0.5637, 0.4363, 0.25], ["O", "16g", 0.002, 0.187, 0.8741], ["O", "16g", 0.0206, 0.6667, 0.4255]], "relaxed_in": "r²SCAN+U (U = 1 eV on Cr)", "starting_structure": "a calculated one from the Materials Project"}, "ground_state": {"method": "r²SCAN+U", "program": "dft", "energy_above_hull_meV_per_atom": 88, "band_gap_eV": 3.34, "magnetic_order": "antiferromagnetic", "kind_of_order_is_decided_in_this_method": false}, "notes_on_the_results": {"notes": ["The remaining notes are on the crystal's structure and ground state.", "The magnetic order is undecided, since the lowest states are too close to rank with confidence.", "The gap depends on the order: in r²SCAN+U and on the same k-points, another state, with a net moment of 2.0 μB per formula unit, has a gap that is 0.10 eV narrower."]}, "run_times": {"this_property": ["HSE06 single point with band energies (64 atoms, 8 k-points, bands at 3 k-points, spin-polarised): 3.4 min on 32 vCPUs (Intel Xeon)."]}}